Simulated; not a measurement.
{"formula": "K4AcPu3O12", "space_group": "I4/mmm", "property": "effective masses", "method": {"name": "r²SCAN without spin–orbit coupling or phonons, as the bare bands' conductivity masses, averaged over each edge's carriers at 300 K", "program": "The DFT code and BoltzTraP2 26.3.1"}, "notes": ["A carrier's mass is the harmonic mean over directions.", "The distance to the next band is the least at one k-point, among the states within 0.1 eV of the edge.", "A density-of-states mass is that of one band with both spins which would hold as many carriers.", "The moments are held in their order, which a real crystal may have lost at 300 K. Another order, even of nearly the same energy, can halve or double a heavy mass.", "Values are capped at 50 mₑ. A heavier mass is only rough, and the interpolation's noise can make it far too light.", "The calculated cell is nearly 4 copies of a smaller one. That folds the bands, so the next band can be the same one, brought from another wavevector.", "In reality an actinide's 5f bands are much changed by spin–orbit coupling and by correlation, which are left out, so the figures for any edge that is made of them are only a rough guide.", "The remaining notes are on the crystal's structure and ground state.", "A partly filled 5f shell has several states in r²SCAN, and a calculation can end in one that is up to 0.1 eV per atom above the lowest, with another gap and another ranking of the magnetic orders. An order of the 5f electrons can distort a crystal far more here than it really does: in our tests it strained a cubic one by 3.5%.", "r²SCAN puts the filled 5f levels of plutonium too high and the empty ones too low, so the real gap may be much wider than r²SCAN's, as it was by 1.5 to 2 eV in our tests of three dioxides.", "The ground state's two gaps alone don't show whether spin–orbit coupling has inverted the bands.", "With spin–orbit coupling a gap in r²SCAN is usually too narrow, unless the bands are inverted, so it needn't be nearer the real one than the gap without.", "r²SCAN can choose the wrong magnetic order, or give one to a crystal that really has none."], "caution": "Some of these results are doubtful; see the notes after them.", "structure": {"cell": {"a": 8.734, "c": 8.726}, "sites": [["K", "8f", 0.25, 0.25, 0.25], ["Ac", "2a", 0, 0, 0], ["Pu", "2b", 0, 0, 0.5], ["Pu", "4c", 0, 0.5, 0], ["O", "4d", 0, 0.5, 0.25], ["O", "4e", 0, 0, 0.2741], ["O", "8i", 0.2768, 0, 0], ["O", "8j", 0.2676, 0.5, 0]], "relaxed_in": "r²SCAN", "starting_structure": "a calculated one from the Alexandria database"}, "values": {"electron_mass_mₑ": 6.9, "electron_masses_by_direction_mₑ": {"in the ab plane": 4.7, "along c": "over 50"}, "electron_density_of_states_mass_mₑ": 5.4, "effective_density_of_conduction_states_at_300_K_per_cm3": 3.2e+20, "distance_to_the_next_conduction_band_of_its_spin_eV": 0.08, "distance_to_the_conduction_bottom_of_the_other_spin_eV": 0.15, "hole_mass_mₑ": 3.9, "hole_masses_by_direction_mₑ": {"in the ab plane": 9.5, "along c": 1.8}, "hole_density_of_states_mass_mₑ": 5.0, "effective_density_of_valence_states_at_300_K_per_cm3": 2.8e+20, "distance_to_the_next_valence_band_of_its_spin_eV": 0.27, "distance_to_the_valence_top_of_the_other_spin_eV": 1.36}, "ground_state": {"method": "r²SCAN", "program": "dft", "energy_above_hull_meV_per_atom": 45, "magnetic_order": "ferrimagnetic"}, "notes_on_the_results": {"notes": ["Spin–orbit coupling, which is left out, takes much of r²SCAN's gap, so the real masses may be far from these, and even several times lighter.", "Electrons: 4.71 mₑ in the ab plane and 110 along c, with a harmonic mean of 6.92. Their density-of-states mass, that of one band with both spins which would hold as many carriers as all their valleys do, is 5.41 mₑ. At the edge's own wavevector, the next band of its spin lies 0.18 eV higher. Among the states within 0.1 eV of the edge, that vertical distance falls to about 0.08 eV. The other spin's edge lies about 0.15 eV higher.", "The gap of these bands, 0.62 eV, is well under HSE06's, 2.13, so their edges may be other states than the real ones, or have other shapes.", "The remaining notes are on the crystal's structure and ground state.", "The crystal's relaxation began in space group Im-3m with 20 atoms in the primitive cell, and didn't keep that symmetry.", "The ground state's moments on plutonium are the spins alone, without the orbital moments that spin–orbit coupling brings. The real moments on plutonium, and their order, may be quite different, or they may vanish."], "on_the_method": {"known_error": "We have no test on magnets or on bands as narrow as its electrons' and holes', whose masses depend strongly on the functional, and whose real carriers often hop as small polarons."}}, "run_times": {"this_property": ["r²SCAN single point with band energies, 6 runs (20 atoms, 108 k-points, spin-polarised): from 14 s (bands at 1 k-point) to 60 s (bands at 320 k-points) on 16 vCPUs (AMD EPYC), summing to 3.5 min.", "BoltzTraP2, band interpolation and Boltzmann transport (20 atoms, 14 bands, 221 irreducible k-points): 7 s on 4 vCPUs (AMD EPYC).", "Together these used 56 vCPU-minutes."]}}